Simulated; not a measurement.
{"formula": "Pr2(HPO3)3·H2O", "space_group": "P2_1/c", "property": "point defect", "of": {"defect": "O vacancy", "site": ["O", "4e", 0.3447, 0.1165, 0.7973]}, "method": {"name": "DD-RSH-CAM supercell at one k-point, with the atoms held where r²SCAN left them after a search in PBEsol, and corrected for its size", "program": "VASP 6.6.1, with our DFT code for the band gap and the permittivities, and pydefect 0.10.1 for the correction", "known_error": "Seven anion vacancies' levels were 0.2 eV from measured ones on average."}, "notes": ["VASP then ran DD-RSH-CAM on five of the defect's structures and on the perfect cell, with the atoms held. Those are the states that were stable in r²SCAN or might become so, and the hybrid hasn't tested any other charge. The valence-band top is the perfect cell's highest level, moved by r²SCAN's step from its k-point to the true top, and the gap of 9.8 eV is DD-RSH-CAM's by our DFT code. The 4f electrons of Pr are held in the core, so any band edge, level or trapping that they would bring is left out. DD-RSH-CAM's share of exact exchange falls from 100% at short range to 35% at long range, which is the inverse of the crystal's electronic permittivity, and is half way between at 0.4 Å.", "In our tests on nine oxides of Zn, Cd or main-group metals, DD-RSH-CAM's gap was always wider than the measured one, by 0.7 eV on average. So this gap may be too wide, and levels may lie nearer one edge or both than is given.", "The remaining notes are on the crystal's structure and ground state.", "Pr is calculated as trivalent, with its 4f electrons held in the core, so their moment and levels are left out. Its PAW file is pslibrary's, regenerated with an added f projector that was set by agreement with VASP.", "The gap in r²SCAN is usually too narrow, but the 4f levels that are left out, above all Pr's and Tb's, can really lie inside a wide gap, and make the real one narrower still."], "caution": "Some of these results are doubtful; see the notes after them.", "values": {"host_band_gap_eV": 9.81, "stable_charges": null, "transition_levels": [{"charges": "+2/0", "above_valence_band_eV": 4.56, "below_conduction_band_eV": 5.25}, {"charges": "0/-2", "above_valence_band_eV": null, "below_conduction_band_eV": null}]}, "structure": {"cell": {"a": 9.634, "b": 8.048, "c": 13.611, "beta": 113.51}, "sites": [["Pr", "4e", 0.0903, 0.2129, 0.4619], ["Pr", "4e", 0.317, 0.0791, 0.2676], ["H", "4e", 0.1439, 0.7453, 0.3339], ["H", "4e", 0.2784, 0.0713, 0.8298], ["H", "4e", 0.3053, 0.7294, 0.5213], ["H", "4e", 0.3603, 0.0307, 0.7515], ["H", "4e", 0.5026, 0.6077, 0.4794], ["P", "4e", 0.0446, 0.6159, 0.3289], ["P", "4e", 0.2678, 0.6953, 0.1001], ["P", "4e", 0.4447, 0.2489, 0.0542], ["O", "4e", 0.0571, 0.1682, 0.1142], ["O", "4e", 0.0609, 0.0885, 0.2895], ["O", "4e", 0.1398, 0.0362, 0.8797], ["O", "4e", 0.1444, 0.5641, 0.0446], ["O", "4e", 0.1924, 0.6718, 0.6435], ["O", "4e", 0.3362, 0.1894, 0.1052], ["O", "4e", 0.3447, 0.1165, 0.7973], ["O", "4e", 0.3431, 0.1557, 0.4529], ["O", "4e", 0.4115, 0.6185, 0.181], ["O", "4e", 0.4179, 0.6597, 0.8707]], "relaxed_in": "r²SCAN", "starting_structure": "a measured one from the Crystallography Open Database"}, "ground_state": {"method": "r²SCAN", "program": "our DFT code", "energy_above_hull_meV_per_atom": 29, "magnetic_order_without_4f_moments": "none"}, "notes_on_the_results": {"notes": ["Charges from +2 to −2 were calculated, in a supercell of 160 atoms whose images lie 12.6 Å apart. There, at one mean-value k-point, away from Γ, VASP relaxed 17 defect structures with PBEsol, and then, with r²SCAN, the best at each charge that the defect held. A relaxation stops, often at its first step in the second functional, once it is predicted to gain under 4 meV more in the first or 8 meV in the second, and that gain is counted. One that runs out of steps may have up to 50 meV left. The size correction (after Kumagai and Oba) uses a static permittivity of 6.5 to 7.5 by axis. Of three sites it is on the one that is lowest at a charge of +2, by 0.73 and 1.67 eV in PBEsol. Its other charges were started only there, and on another site its levels may differ. Of the ten sites that O has, only three were calculated.", "The study in r²SCAN has these doubts. At a charge of −2, but for the move of the conduction-band bottom to HSE06's, electrons are bound hardly more deeply than in the perfect crystal, if at all, and may lie on the host. So that charge isn't counted. Whether a charge more negative than 0 is stable isn't known, since that turns on an energy that this method can't give. The hybrid ran only on its structures, so a level beside a charge of −2 isn't settled here either.", "As the Fermi level rises through the gap, the defect's charge seems to go from +2 to 0, then −2. (+2/0) lies 4.56 eV above the valence-band top and 5.25 eV below the conduction-band bottom. It takes more than one electron at once (negative U), and there the charge +1 lies 1.98 eV higher. (0/−2) isn't settled, and came out 7.73 eV above the valence-band top and 2.09 eV below the conduction-band bottom. It takes more than one electron at once (negative U), and there the charge −1 lies 0.39 eV higher.", "Counting from the valence-band top, the study from r²SCAN's energies, in HSE06's gap of 7.4 eV, has (+2/0) at 2.82 eV; (0/−2) at 6.05 eV. That puts (+2/0) 4.61 eV and (0/−2) 1.38 eV below HSE06's conduction-band bottom. Not all of that study's levels are settled.", "At a charge of +2, one H atom nearby moves 2.1 Å away from the site, and then has 1 O at 1.10 Å, while one other H atom moves 1.1 Å away from the site. At a charge of 0, its 2 nearest H (at first 0.98 Å away) move about 0.55 Å inwards. At a charge of −2, one H atom nearby moves 2.2 Å, into the empty site, and then has 2 Pr at 2.31 Å, 3 O at 2.49 to 2.67 Å and 1 H at 2.76 Å, while one other H atom moves 1.4 Å.", "At a charge of +2, DD-RSH-CAM leaves a force of 1.2 eV/Å, net of any in the perfect cell, on an atom, so that state might gain up to some tenths of an eV by relaxing.", "At a charge of −2 it has in effect become H on O's site beside a vacancy of H. No barrier to that change was calculated, so a plain vacancy may persist, with other levels. Only the nearest neighbours are listed, so longer bonds may be left out."]}, "run_times": {"this_property": ["Our DFT code, r²SCAN DFPT permittivity and Born charges with their ground state (80 atoms, 12 k-points): 6.5 min on 16 vCPUs (AMD EPYC).", "Our DFT code, RPA@r²SCAN dielectric matrix at one q-point with its ground state (80 atoms, 1 k-point, 4,036 empty bands, 100 eV screening cutoff): 3.4 min on 16 vCPUs (AMD EPYC).", "Our DFT code, DD-RSH-CAM single point (80 atoms, 9 k-points): 3.8 min on 32 vCPUs (Intel Xeon).", "Our DFT code, DD-RSH-CAM's screened stand-in single point with band energies (80 atoms, 9 k-points, bands at 2 k-points): 3.7 min on 32 vCPUs (AMD EPYC).", "Our DFT code, r²SCAN single point (80 atoms, 12 k-points): 16 s on 16 vCPUs (Intel Xeon).", "Our DFT code, HSE06 single point with band energies (80 atoms, 9 k-points, bands at 2 k-points): 4.7 min on 32 vCPUs (Intel Xeon).", "Our DFT code, r²SCAN single point with band energies (80 atoms, 24 k-points, bands at 4 k-points): 43 s on 16 vCPUs (Intel Xeon).", "Our DFT code, r²SCAN DFPT Γ-point phonons, permittivity and Born charges with their ground state (80 atoms, 12 k-points): 75 min on 16 vCPUs (AMD EPYC).", "pydefect, finite-size charge corrections, 20 runs: 2 to 4 s each on 4 vCPUs (AMD EPYC), summing to 53 s.", "Its runs, timed or not, include those on the perfect crystal, and the semilocal search for the defect's structures."]}}